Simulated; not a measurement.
{"formula": "Pr9Ga4", "space_group": "I4/m", "property": "surface energy and work function", "of": {"face": "(1 0 0)", "terminations": ["Pr, with Pr at 1.13 Å and PrGa at 1.39 Å beneath it as cut", "Pr, with PrGa at 0.26 Å beneath it as cut"]}, "method": {"name": "r²SCAN on a slab", "program": "our DFT code", "known_error": "In our r²SCAN tests, work functions were 0.2 eV too low on average and up to 0.7 (37 faces of 16 crystals), and five elements' mean surface energies within 21% of measurement; compounds' are untested."}, "notes": ["The surface stress is rough: in our test on one face of a metal, it went from 0.8 to 1.9 N/m with the mesh and the thickness.", "The cut breaks 18.8 Pr–Pr (3.73 to 3.90 Å) and 12.5 Pr–Ga (3.04 to 3.86 Å) bonds per nm², for the two new faces together.", "The slab's two sides differ, so its energy and stress are their means, and any pair of numbers is in the order of the terminations.", "The slab is bare and stoichiometric. A learned potential (PET-OMat) chose its cut and starting positions, from which r²SCAN relaxed it, with its middle held. A reconstruction may have been missed, and no other thickness was tried.", "The remaining notes are on the crystal's structure and ground state.", "Pr is calculated as trivalent, with its 4f electrons held in the core, so their moment and levels are left out. Its PAW file is pslibrary's, regenerated with an added f projector that was set by agreement with VASP."], "structure": {"cell": {"a": 12.21, "c": 5.225}, "sites": [["Pr", "2a", 0, 0, 0], ["Pr", "8h", 0.0928, 0.3698, 0], ["Pr", "8h", 0.3149, 0.6141, 0], ["Ga", "8h", 0.1137, 0.7695, 0]], "relaxed_in": "r²SCAN", "starting_structure": "a calculated one from the Materials Project", "slab": {"atoms": 26, "thickness_A": 12.2, "surface_cell": {"a": 5.22, "b": 12.21, "gamma": 90.0}}}, "values": {"mean_surface_energy_J_per_m2": 0.95, "work_function_eV": [3.0, 3.15], "mean_tensile_surface_stress_averaged_over_directions_N_per_m": 0.9, "outer_atoms_move_out_from_slab_middle_A": [{"Pr": -0.12}, {"Pr": -0.29}]}, "ground_state": {"method": "r²SCAN", "program": "our DFT code", "energy_above_hull_meV_per_atom": 4, "magnetic_order_without_4f_moments": "none"}, "notes_on_the_results": {"notes": ["Another cut of this face gives 0.94 J/m²."]}, "run_times": {"this_property": ["The learned potential PET-OMat, first guess at the structure, which DFT may not use (13 atoms): 9 s on 4 vCPUs (AMD EPYC).", "The learned potential PET-OMat, screening and relaxations of candidate slabs, 3 runs (at most 112 atoms): from 50 s (1 face) to 4.7 min (13 faces) on 16 vCPUs, summing to 6.3 min.", "Our DFT code, r²SCAN relaxation in a fixed cell, 6 runs (cell with vacuum): from 56 s (26 atoms, 28 k-points, 6 steps) to 5.2 min (52 atoms, 16 k-points, 8 steps) on 16 vCPUs, summing to 12 min.", "Our DFT code, r²SCAN single point, 11 runs: from 23 s (13 atoms, 625 k-points) to 3.5 min (52 atoms, 36 k-points, cell with vacuum) on 16 vCPUs, summing to 14 min.", "Together these used 8.6 vCPU-hours.", "These runs were for 6 cuts of its faces together."]}}